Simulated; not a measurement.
{"formula": "Cr5O9", "space_group": "P-1", "property": "magnetic ground state among collinear orders", "method": {"name": "r²SCAN+U (U = 1 eV on Cr)", "program": "dft", "known_error": "On oxides and halides with a U in our tests, it told rightly whether a magnet has a net moment or is an antiferromagnet in 158 of 184, missed measured ordered moments by 0.3 μB on average, and gave an order to 10 of 11 that really have none. Its competing phases and elements may have used any of our builds. Put on one zero, their energies agreed within 0.13 meV per atom in nine of ten, but about one magnetic run in fifty ended in another state."}, "notes": ["The moments are spins alone, and a site's is that within a sphere whose radius is about 0.4 of its atom's shortest bond.", "A label such as Cr1 counts that element's sites, in the structure's order.", "The polarisation is averaged over about 0.1 eV."], "caution": "Some of these results are doubtful; see the notes after them.", "structure": {"cell": {"a": 5.357, "b": 6.953, "c": 8.278, "alpha": 70.17, "beta": 73.92, "gamma": 72.11}, "sites": [["Cr", "1a", 0, 0, 0], ["Cr", "1c", 0, 0.5, 0], ["Cr", "2i", 0.281, 0.1712, 0.5721], ["Cr", "2i", 0.2885, 0.6709, 0.5739], ["Cr", "2i", 0.3406, 0.1578, 0.2107], ["Cr", "2i", 0.3496, 0.6534, 0.207], ["O", "2i", 0.0134, 0.1883, 0.7678], ["O", "2i", 0.0708, 0.1903, 0.4162], ["O", "2i", 0.0845, 0.1982, 0.0769], ["O", "2i", 0.2591, 0.46, 0.1316], ["O", "2i", 0.283, 0.4888, 0.8008], ["O", "2i", 0.3088, 0.4678, 0.4561], ["O", "2i", 0.3689, 0.8518, 0.9802], ["O", "2i", 0.4138, 0.8688, 0.6359], ["O", "2i", 0.4152, 0.8438, 0.322]], "relaxed_in": "r²SCAN+U (U = 1 eV on Cr)", "starting_structure": "a guess, made by putting other elements into another crystal's structure, and relaxing or resizing it with learned potentials"}, "values": {"magnetic_order": "ferromagnetic", "kind_of_order_is_decided_in_this_method": true, "net_moment_μB_per_formula_unit": 12.0, "magnetisation_T": 1.03, "site_moments_μB": {"Cr1": 2.01, "Cr2": 1.97, "Cr3": 2.14, "Cr4": 2.17, "Cr5": 2.11, "Cr6": 2.11, "O1": -0.14, "O2": -0.17, "O3": -0.13, "O4": -0.16, "O5": -0.15, "O7": -0.15, "O9": -0.03}, "spin_polarisation_at_fermi_level_percent": 100, "whole_band_gap_of_the_insulating_spin_eV": 3.77, "list_of_orders": [{"order": "parallel spins", "energy_meV_per_magnetic_atom": 0}, {"order": "spins opposed in all of the Cr3–Cr4 pairs at 2.66 Å, none of the Cr2–Cr5 pairs at 2.88 Å, none of the Cr1–Cr6 pairs at 2.91 Å, none of the Cr4–Cr6 pairs at 2.94 Å, none of the Cr3–Cr5 pairs at 2.99 Å, none of the Cr3–Cr6 pairs at 3.44 Å, none of the Cr2–Cr6 pairs at 3.44 Å and none of the Cr1–Cr2 pairs at 3.48 Å", "energy_meV_per_magnetic_atom": 28}, {"order": "spins opposed in none of the Cr3–Cr4 pairs at 2.66 Å, none of the Cr2–Cr5 pairs at 2.88 Å, none of the Cr1–Cr6 pairs at 2.91 Å, half of the Cr4–Cr6 pairs at 2.94 Å, half of the Cr3–Cr5 pairs at 2.99 Å, half of the Cr3–Cr6 pairs at 3.44 Å, none of the Cr2–Cr6 pairs at 3.44 Å and none of the Cr1–Cr2 pairs at 3.48 Å", "energy_meV_per_magnetic_atom": 44}]}, "ground_state": {"method": "r²SCAN+U", "program": "dft", "energy_above_hull_meV_per_atom": 13}, "notes_on_the_results": {"notes": ["By their coarse meshes of k-points, the list's energies can be several meV off.", "This is the lowest state found from 54 collinear starts. The list's distances and energies, per Cr, are from rougher runs with fewer k-points, on the structure relaxed from parallel spins. With the two compared states relaxed and with the full k-points, the best other state lies 23 meV per Cr higher. The list leaves out further states, from +45 up.", "The electrons with a U may settle in several states, and this is the lowest that a search found in this cell.", "It is a half-metal, with its gap in the minority spin.", "The crystal comes out as a metal with its U, which suits insulators: a U favours moments, and an order of charges or orbitals that would open a gap can be missed."]}}